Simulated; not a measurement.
{"formula": "Y2IrGe", "space_group": "P2_1/m", "property": "Bader charges", "method": {"name": "r²SCAN, with Bader's analysis of the density", "program": "our DFT code", "known_error": "In our tests on over 100 crystals, our DFT code's and VASP's mean charges of an element differed by 0.01 e in the median, and by about 0.3 e at most, in perchlorates, where our DFT code's match a calculation with all the electrons."}, "notes": ["A Bader charge is not an oxidation state: in a salt it's usually smaller, and in an alloy it also counts how the atoms share the space.", "Our own script averages the atoms' charges, and gives any maximum of the density on a bond between two like atoms of a non-metal or metalloid to those atoms.", "Electrons between the atoms, as in an electride, count as an atom's unless the density has a maximum there.", "The values leave out spin–orbit coupling."], "values": {"mean_charges_e": {"Y": 1.66, "Ir": -2.1, "Ge": -1.22}, "mean_basin_volumes_Å3": {"Y": 16.0, "Ir": 30.7, "Ge": 27.1}}, "structure": {"cell": {"a": 5.811, "b": 4.1, "c": 8.07, "beta": 111.1}, "sites": [["Y", "2e", 0.1853, 0.25, 0.4108], ["Y", "2e", 0.7291, 0.25, 0.9445], ["Ir", "2e", 0.14, 0.25, 0.7859], ["Ge", "2e", 0.6275, 0.25, 0.2928]], "relaxed_in": "r²SCAN", "starting_structure": "a calculated one from the Alexandria database"}, "ground_state": {"method": "r²SCAN", "program": "our DFT code", "energy_above_hull_meV_per_atom": 22, "magnetic_order": "none"}, "run_times": {"this_property": ["Our DFT code, r²SCAN single point with Bader charges (8 atoms, 528 k-points): 12 s on 16 vCPUs (AMD EPYC)."]}}